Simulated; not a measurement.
{"formula": "Cs4U3NpS12", "space_group": "Im-3m", "property": "Mössbauer parameters", "of": {"nucleus": "237Np"}, "method": {"name": "r²SCAN+rVV10", "program": "dft", "known_error": "In our tests its isomer shifts missed 6 measured ones by 6 mm/s on average, of a range of 92."}, "notes": ["The parameters are for atoms at rest. They are calculated with harder PAW data than usual. Velocities are for the γ ray of 59.54 keV. The coupling is eQVzz, for the ground level's tabulated quadrupole moment Q of +3886 mb (Stone, IAEA, INDC(NDS)-0833, 2021).", "The isomer shift is against NpAl₂, from the density at the nucleus by a straight line that is fitted to the measured shifts of 6 sites. So few sites, of which only one is in a metal, make the known error itself unsure. The one of Np(VI) was missed by 16 mm/s when it was left out of the fit. We haven't compared this nucleus's calculated couplings with measured ones.", "Spin–orbit coupling is left out, which can move the gradients at and beside U and Np. In our tests it moved some heavy elements' by next to nothing, and Bi's in Bi₂Se₃ by over half.", "The gradients are those of the magnetic state, whose order, uneven filling of the orbitals or slight distortion can give a site a gradient or an asymmetry that the structure's symmetry forbids.", "The remaining notes are on the crystal's structure and ground state.", "A partly filled 5f shell has several states in r²SCAN, and a calculation can end in one that is up to 0.1 eV per atom above the lowest, with another gap and another ranking of the magnetic orders.", "The ground state's moments on uranium and neptunium are the spins alone, without the orbital moments that spin–orbit coupling brings. The real moments on uranium and neptunium, and their order, may be quite different, or they may vanish.", "r²SCAN puts the filled 5f levels of uranium and neptunium too high and the empty ones too low, so the real gap may be much wider than r²SCAN's.", "The ground state's two gaps alone don't show whether spin–orbit coupling has inverted the bands.", "With spin–orbit coupling a gap in r²SCAN+rVV10 is usually too narrow, unless the bands are inverted, so it needn't be nearer the real one than the gap without.", "r²SCAN+rVV10 can choose the wrong magnetic order, or give one to a crystal that really has none."], "caution": "The crystal's structure or ground state is in some doubt; see the notes after the results.", "values": {"sites": {"Np": {"isomer_shift_mm_per_s": -5, "quadrupole_coupling_mm_per_s": null}}}, "structure": {"cell": {"a": 10.444}, "sites": [["Cs", "8c", 0.25, 0.25, 0.25], ["U", "6b", 0, 0.5, 0.5], ["Np", "2a", 0, 0, 0], ["S", "12d", 0.25, 0, 0.5], ["S", "12e", 0.2555, 0, 0]], "relaxed_in": "r²SCAN+rVV10", "starting_structure": "a calculated one from the Alexandria database"}, "ground_state": {"method": "r²SCAN+rVV10", "program": "dft", "energy_above_hull_meV_per_atom": 0, "magnetic_order": "ferrimagnetic", "kind_of_order_is_decided_in_this_method": false}, "notes_on_the_results": {"notes": ["At Np the calculation gives a quadrupole coupling eQVzz of +12.41 mm/s, from Vzz = +6.34 along ⟨100⟩ (towards a neighbouring S) and η = 0, with Vzz in 10²¹ V/m².", "No quadrupole coupling is given as a value, since the f shell may be partly filled, and this calculation can't be relied on for which of its orbitals are filled.", "No hyperfine field is given, since at Np it usually comes mostly from the 5f electrons' orbital moment, which needs spin–orbit coupling.", "The structure's symmetry would allow no gradient at Np, but the magnetic order, or a distortion too slight to be shown, breaks that symmetry.", "The remaining notes are on the crystal's structure and ground state.", "The magnetic order is undecided, since the lowest states are too close to rank with confidence.", "A distortion to a lower symmetry shifts atoms by up to 0.05 Å, which is averaged out in the structure that is given."]}, "run_times": {"this_property": ["r²SCAN+rVV10 single point with electric field gradients (20 atoms, 4×4×4 k-mesh, spin-polarised, 800 eV cutoff): 2.7 min on 16 vCPUs (AMD EPYC)."]}}